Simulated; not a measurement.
{"formula": "C2H5Li2NO6S", "space_group": "Pna2_1", "property": "refractive index and optical absorption", "method": {"name": "r²SCAN+rVV10 by independent particles, moved to HSE06's gap, without excitons, local fields, phonons or spin–orbit coupling", "program": "dft", "known_error": "In our tests on 54 crystals with direct gaps over 1.2 eV, it missed the refractive index measured below the gap by 3% on average, while Abbe numbers were about a quarter too high, and absorption near the edge was often only half the measured."}, "notes": ["Local fields would lower the index and the absorption most for light polarised perpendicular to its layers. In our tests on four layered semiconductors, that index less the one within the layers was 0.2 to 0.6 too high, so a large birefringence may be half the real one, and a small one many times too small or of the wrong sign.", "The onsets share the error of HSE06's gap. In our tests on 19 crystals other than halides to which it gave over 6 eV, HSE06 missed the measured gap, mostly an edge of absorption, by 0.65 eV on average, and was usually too narrow.", "Coordinates of k are in the reciprocal axes of the conventional cell.", "The remaining notes are on the crystal's structure and ground state.", "The gap in r²SCAN+rVV10 is typically 20 to 30% too narrow, by our tests."], "structure": {"cell": {"a": 16.231, "b": 4.934, "c": 7.566}, "sites": [["Li", "4a", 0.1926, 0.2234, 0], ["Li", "4a", 0.2059, 0.2243, 0.4397], ["C", "4a", 0.0519, 0.7053, 0.6987], ["C", "4a", 0.0926, 0.4315, 0.7245], ["O", "4a", 0.0771, 0.7433, 0.2413], ["O", "4a", 0.0976, 0.3379, 0.8779], ["O", "4a", 0.1186, 0.3203, 0.5859], ["O", "4a", 0.1909, 0.4238, 0.2212], ["O", "4a", 0.1935, 0.8407, 0.0544], ["O", "4a", 0.2095, 0.8473, 0.3744], ["N", "4a", 0.0113, 0.7991, 0.8624], ["H", "4a", 0.015, 0.0127, 0.3423], ["H", "4a", 0.0055, 0.6923, 0.5947], ["H", "4a", 0.0354, 0.3291, 0.4013], ["H", "4a", 0.0521, 0.8076, 0.9657], ["H", "4a", 0.0983, 0.8545, 0.6604], ["S", "4a", 0.1669, 0.7144, 0.2241]], "relaxed_in": "r²SCAN+rVV10", "starting_structure": "a measured one from the Crystallography Open Database"}, "values": {"refractive_index_at_long_wavelengths": 1.57, "electronic_permittivity": 2.46, "refractive_index_at_589_nm": 1.58, "refractive_index_at_589_nm_by_polarisation": {"along a": 1.55, "along b": 1.57, "along c": 1.63}, "birefringence_at_long_wavelengths": 0.078, "birefringence_at_589_nm": 0.083, "abbe_number": 76, "onset_of_direct_absorption_at_1_per_μm_eV": 7.43, "onset_above_band_gap_eV": 0.11, "onset_of_direct_absorption_at_10_per_μm_eV": 7.74, "direct_absorption_at_589_nm_per_μm": 0, "efficiency_of_an_ideal_solar_cell_0.5_μm_thick_by_direct_absorption_percent": 0.0}, "ground_state": {"method": "r²SCAN+rVV10", "program": "dft", "energy_above_hull_meV_per_atom": 57, "magnetic_order": "none"}, "notes_on_the_results": {"notes": ["Every transition is moved up by 1.40 eV, which makes the least direct gap 7.36 eV, as in HSE06. The band gap in HSE06 is 7.32 eV, and without phonons nothing is absorbed between the two.", "The transition across r²SCAN+rVV10's least direct gap, at the zone-boundary point k = (0, 0.5, 0), is weak: its Kane energy 2|p|²/m is 0.03 eV, as a mean over polarisations (0.08 along a, 0.00 along b and 0.01 along c). Several states lie at each end, and the Kane energy is summed over those at one end. The first transition at that point whose mean Kane energy is 1 eV or more lies 0.99 eV higher.", "Some polarisation reaches 1 per μm at 7.40 eV, and at 7.51 eV all of them do, a spread of 0.11 eV. By axis, it is first reached at 7.41 eV along a, 7.51 eV along b and 7.40 eV along c.", "Up to 14 eV, the mean ε₂, smoothed by 0.1 eV, has peaks of 2.0 at 8.5 eV, 2.5 at 11.0 eV and 2.7 at 11.8 eV."]}, "run_times": {"this_property": ["HSE06 single point with band energies (68 atoms, 8 k-points, bands at 4 k-points): 42 s on 16 vCPUs (AMD EPYC).", "r²SCAN+rVV10 single point with independent-particle optics (68 atoms, 30 k-points, 295 bands, k·p interpolation between the k-points): 67 s on 16 vCPUs (AMD EPYC).", "r²SCAN+rVV10 single point with independent-particle optics (68 atoms, 30 k-points, 1 k-point for the optics, 114 empty bands): 40 s on 16 vCPUs (AMD EPYC).", "Together these used 40 vCPU-minutes."]}}